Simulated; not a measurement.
{"formula": "SrCaO2", "space_group": "I4_1/amd", "property": "point defect", "of": {"defect": "interstitial Ca"}, "method": {"name": "DD-RSH-CAM supercell at one k-point, with the atoms held where r²SCAN left them after a search in PBEsol, and corrected for its size", "program": "VASP 6.6.1, with our DFT code for the band gap and the permittivities, and pydefect 0.10.1 for the correction"}, "notes": ["Charges from +2 to 0 were calculated, in a supercell of 64 atoms whose images lie 10.0 Å apart. There, at one mean-value k-point, away from Γ, VASP relaxed four defect structures with PBEsol, and then, with r²SCAN, the best at each charge that the defect held. A relaxation stops, often at its first step in the second functional, once it is predicted to gain under 4 meV more in the first or 8 meV in the second, and that gain is counted. One that runs out of steps may have up to 50 meV left. The size correction (after Kumagai and Oba) uses a static permittivity of 16 to 22 by axis.", "Only its likeliest places were calculated, so a lower one may have been missed. Only the nearest neighbours are listed, so longer bonds may be left out.", "In our tests on nine oxides of Zn, Cd or main-group metals, DD-RSH-CAM's gap was always wider than the measured one, by 0.7 eV on average. So this gap may be too wide, and levels may lie nearer one edge or both than is given.", "The remaining notes are on the crystal's structure and ground state.", "The gap in r²SCAN is typically 20 to 30% too narrow, by our tests."], "caution": "Some of these results are doubtful; see the notes after them.", "values": {"host_band_gap_eV": 6.68, "stable_charges": null, "transition_levels": [{"charges": "+2/+1", "above_valence_band_eV": null, "below_conduction_band_eV": null}, {"charges": "+1/0", "above_valence_band_eV": null, "below_conduction_band_eV": null}]}, "structure": {"origin_choice": 2, "cell": {"a": 5, "c": 9.926}, "sites": [["Sr", "4a", 0, 0.75, 0.125], ["Ca", "4b", 0, 0.25, 0.375], ["O", "8e", 0, 0.25, 0.1351]], "relaxed_in": "r²SCAN", "starting_structure": "a calculated one from the Alexandria database"}, "ground_state": {"method": "r²SCAN", "program": "our DFT code", "energy_above_hull_meV_per_atom": 35, "magnetic_order": "none"}, "notes_on_the_results": {"notes": ["VASP then ran DD-RSH-CAM on two of the defect's structures and on the perfect cell, with the atoms held. Those are the states that were stable in r²SCAN or might become so, and the hybrid hasn't tested any other charge. The valence-band top is the perfect cell's highest level, moved by r²SCAN's step from its k-point to the true top, and the gap of 6.7 eV is DD-RSH-CAM's by our DFT code. DD-RSH-CAM's share of exact exchange falls from 100% at short range to 28% at long range, which is the inverse of the crystal's electronic permittivity, and is half way between at 0.3 Å.", "As the Fermi level rises through the gap, the defect's charge seems to go from +2 to +1, then 0. (+2/+1) isn't settled: at a charge of +1, the search for a trapped electron found only one that has at most a quarter of its orbital on any one atom, and whose depth this method can't give. Such a carrier can still be a small polaron that one atom shares with its neighbours. By r²SCAN or r²SCAN+rVV10, with the self-interaction taken out, most that we examined had over two thirds of their orbital on seven atoms. (+1/0) isn't settled: at a charge of +1, the search for a trapped electron found only one that has at most a quarter of its orbital on any one atom, and whose depth this method can't give. It isn't known whether the defect can turn negative.", "Counting from the valence-band top, the study from r²SCAN's energies, in HSE06's gap of 5.0 eV, has (+2/+1) not settled; (+1/0) not settled. Not all of that study's levels are settled.", "At a charge of +2, it has 4 O at 2.14 to 2.17 Å.", "In DD-RSH-CAM some of the charge is in a band at a charge of +1, so that state is left out.", "These further numbers aren't settled. A state at a charge of +1 isn't counted, since some of the charge is in a band. If it is counted, then by DD-RSH-CAM's own states, at +2 and +1, (+2/+1) lies 0.43 eV below the conduction-band bottom. The energy of an electron in a wide orbital depends on the cell. At its one k-point, the perfect crystal's lowest empty level lies 0.51 eV above the conduction-band bottom, and the electron gains up to 0.50 eV by exchange with itself.", "The remaining notes are on the crystal's structure and ground state.", "Another structure of this formula, one from Alexandria in space group R-3m, lies 6 meV per atom below the crystal."], "on_the_method": {"known_error": "This sort of defect wasn't checked systematically, but donors' levels deeper than 0.1 eV were 0.4 eV from measured ones on average, and anion vacancies' 0.2 eV."}}, "run_times": {"this_property": ["Our DFT code, r²SCAN DFPT permittivity and Born charges with their ground state (8 atoms, 75 k-points, further k-points of its own for the field's response): 15 s on 4 vCPUs (AMD EPYC).", "Our DFT code, RPA@r²SCAN dielectric matrix at one q-point with its ground state (8 atoms, 9 k-points, 1,114 empty bands, 150 eV screening cutoff): 16 s on 16 vCPUs (AMD EPYC).", "Our DFT code, DD-RSH-CAM single point (8 atoms, 75 k-points): 10 s on 16 vCPUs (AMD EPYC).", "Our DFT code, DD-RSH-CAM's screened stand-in single point with band energies (8 atoms, 75 k-points, bands at 1 k-point): 13 s on 16 vCPUs (AMD EPYC).", "Our DFT code, r²SCAN single point (8 atoms, 75 k-points): 4 s on 4 vCPUs (AMD EPYC).", "Our DFT code, HSE06 single point with band energies (8 atoms, 75 k-points, bands at 1 k-point): 17 s on 16 vCPUs (AMD EPYC).", "Our DFT code, r²SCAN single point with band energies (8 atoms, 147 k-points, bands at 4 k-points): 5 s on 4 vCPUs (AMD EPYC).", "Our DFT code, r²SCAN DFPT Γ-point phonons, permittivity and Born charges with their ground state (8 atoms, 75 k-points, further k-points of its own for the field's response): 26 s on 4 vCPUs (AMD EPYC).", "pydefect, finite-size charge corrections, 12 runs: 2 to 5 s each on 4 vCPUs, summing to 35 s.", "Its runs, timed or not, include those on the perfect crystal, and the semilocal search for the defect's structures."]}}